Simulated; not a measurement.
{"formula": "TiRhPt3", "space_group": "C2/m", "property": "Bader charges", "method": {"name": "r²SCAN, with Bader's analysis of the density", "program": "our DFT code", "known_error": "In our tests on over 100 crystals, our DFT code's and VASP's mean charges of an element differed by 0.01 e in the median, and by about 0.3 e at most, in perchlorates, where our DFT code's match a calculation with all the electrons."}, "notes": ["Sites are numbered by element in the order of the structure's list, and are given only where an element's atoms differ by 0.05 e or more.", "A Bader charge is not an oxidation state: in a salt it's usually smaller, and in an alloy it also counts how the atoms share the space.", "Our own script averages the atoms' charges, and gives any maximum of the density on a bond between two like atoms of a non-metal or metalloid to those atoms.", "Electrons between the atoms, as in an electride, count as an atom's unless the density has a maximum there.", "The values leave out spin–orbit coupling."], "values": {"mean_charges_e": {"Ti": 1.63, "Rh": -0.07, "Pt": -0.52}, "charges_of_unlike_sites_e": {"Pt1": -0.37, "Pt2": -0.53, "Pt3": -0.66}, "mean_basin_volumes_Å3": {"Ti": 8.9, "Rh": 14.3, "Pt": 17.1}}, "structure": {"cell": {"a": 14.25, "b": 3.849, "c": 5.545, "beta": 101.93}, "sites": [["Ti", "4i", 0.1074, 0, 0.0607], ["Rh", "4i", 0.3058, 0, 0.6603], ["Pt", "4i", 0.1049, 0, 0.5528], ["Pt", "4i", 0.2993, 0, 0.1513], ["Pt", "4i", 0.4991, 0, 0.755]], "relaxed_in": "r²SCAN", "starting_structure": "a calculated one from the Alexandria database"}, "ground_state": {"method": "r²SCAN", "program": "our DFT code", "energy_above_hull_meV_per_atom": 75, "magnetic_order": "none"}, "run_times": {"this_property": ["Our DFT code, r²SCAN single point with Bader charges (10 atoms, 648 k-points): 21 s on 16 vCPUs (AMD EPYC)."]}}